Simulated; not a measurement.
{"formula": "Ba2CuCl6", "space_group": "P2_1/c", "property": "effective masses", "method": {"name": "r²SCAN+rVV10 without spin–orbit coupling or phonons, as the bare bands' conductivity masses, averaged over each edge's carriers at 300 K", "program": "The DFT code and BoltzTraP2 26.3.1"}, "notes": ["A carrier's mass is the harmonic mean over directions.", "The distance to the next band is the least at one k-point, among the states within 0.1 eV of the edge.", "A density-of-states mass is that of one band with both spins which would hold as many carriers.", "The moments are held in their order, which a real crystal may have lost at 300 K. Another order, even of nearly the same energy, can halve or double a heavy mass.", "The remaining notes are on the crystal's structure and ground state.", "Without a U, the gap in r²SCAN+rVV10 of a compound with moments on an open d shell can be several times too narrow.", "r²SCAN+rVV10 can choose the wrong magnetic order, or give one to a crystal that really has none."], "caution": "Some of these results are doubtful; see the notes after them.", "values": {"electron_mass_mₑ": 27, "electron_masses_by_direction_mₑ": {"at 8° from c": 19, "along b": 29, "at 8° from the normal to the bc plane": 45}, "electron_density_of_states_mass_mₑ": 12, "effective_density_of_conduction_states_at_300_K_per_cm3": 1.1e+21, "conduction_bottom_at": "Γ", "distance_to_the_next_conduction_band_of_its_spin_eV": 0.0, "distance_to_the_conduction_bottom_of_the_other_spin_eV": 4.13, "hole_mass_mₑ": 14, "hole_masses_by_direction_mₑ": {"along b": 12, "at 11° from [10−1]": 15, "at 25° from [101]": 17}, "hole_density_of_states_mass_mₑ": 5.9, "effective_density_of_valence_states_at_300_K_per_cm3": 3.6e+20, "valence_top_at": "Γ", "distance_to_the_next_valence_band_of_its_spin_eV": 0.0, "distance_to_the_valence_top_of_the_other_spin_eV": 0.09}, "structure": {"cell": {"a": 6.353, "b": 8.17, "c": 11.239, "beta": 123.06}, "sites": [["Ba", "4e", 0.2915, 0.1118, 0.7363], ["Cu", "2a", 0, 0, 0], ["Cl", "4e", 0.1593, 0.0127, 0.2378], ["Cl", "4e", 0.2233, 0.687, 0.0486], ["Cl", "4e", 0.3464, 0.1476, 0.037]], "relaxed_in": "r²SCAN+rVV10", "starting_structure": "a calculated one from the Alexandria database"}, "ground_state": {"method": "r²SCAN+rVV10", "program": "dft", "energy_above_hull_meV_per_atom": 11, "magnetic_order": "ferromagnetic", "kind_of_order_is_decided_in_this_method": false}, "notes_on_the_results": {"notes": ["HSE06 puts a band edge in another valley, so the masses may differ from these.", "The gap of these bands, 1.16 eV, is well under HSE06's, 2.88, but HSE06 can overstate the gaps of such compounds, so either may be the nearer.", "A check of the slopes at some points suggests that the interpolation makes the electrons about 11% too heavy.", "The remaining notes are on the crystal's structure and ground state.", "The magnetic order is undecided, since the lowest states are too close to rank with confidence."], "on_the_method": {"known_error": "We have no test on magnets or on bands as narrow as its electrons' and holes', whose masses depend strongly on the functional, and whose real carriers often hop as small polarons."}}, "run_times": {"this_property": ["r²SCAN+rVV10 single point with band energies, 6 runs (18 atoms, 96 k-points, spin-polarised): from 26 s (bands at 1 k-point) to 1.9 min (bands at 320 k-points) on 16 vCPUs (Intel Xeon), summing to 6.5 min.", "BoltzTraP2, band interpolation and Boltzmann transport (18 atoms, 8 bands, 230 irreducible k-points): 5 s on 4 vCPUs (AMD EPYC).", "Together these used 1.7 vCPU-hours."]}}